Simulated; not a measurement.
{"formula": "AuSn4As3", "space_group": "R3m", "property": "Bader charges", "method": {"name": "r²SCAN+rVV10, with Bader's analysis of the density", "program": "our DFT code", "known_error": "In our tests on over 100 crystals, our DFT code's and VASP's mean charges of an element differed by 0.01 e in the median, and by about 0.3 e at most, in perchlorates, where our DFT code's match a calculation with all the electrons."}, "notes": ["Sites are numbered by element in the order of the structure's list, and are given only where an element's atoms differ by 0.05 e or more.", "A Bader charge is not an oxidation state: in a salt it's usually smaller, and in an alloy it also counts how the atoms share the space.", "Our own script averages the atoms' charges, and gives any maximum of the density on a bond between two like atoms of a non-metal or metalloid to those atoms.", "Electrons between the atoms, as in an electride, count as an atom's unless the density has a maximum there.", "The values leave out spin–orbit coupling."], "structure": {"cell": {"a": 4.068, "c": 50.571}, "sites": [["Au", "3a", 0, 0, 0], ["Sn", "3a", 0, 0, 0.0525], ["Sn", "3a", 0, 0, 0.3083], ["Sn", "3a", 0, 0, 0.5634], ["Sn", "3a", 0, 0, 0.7978], ["As", "3a", 0, 0, 0.2563], ["As", "3a", 0, 0, 0.4884], ["As", "3a", 0, 0, 0.7447]], "relaxed_in": "r²SCAN+rVV10", "starting_structure": "a calculated one from the Alexandria database"}, "values": {"mean_charges_e": {"Au": -0.76, "Sn": 0.7, "As": -0.69}, "charges_of_unlike_sites_e": {"Sn1": 0.71, "Sn2": 0.81, "Sn3": 0.59, "Sn4": 0.71, "As1": -0.78, "As2": -0.55, "As3": -0.72}, "mean_basin_volumes_Å3": {"Au": 31.1, "Sn": 28.2, "As": 32.5}}, "ground_state": {"method": "r²SCAN+rVV10", "program": "our DFT code", "energy_above_hull_meV_per_atom": 107, "magnetic_order": "none"}, "run_times": {"this_property": ["Our DFT code, r²SCAN+rVV10 single point with Bader charges (8 atoms, 400 k-points): 40 s on 4 vCPUs (AMD EPYC)."]}}